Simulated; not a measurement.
{"series": "Zn(C2H5)2Cl* → Zn(C2H5)2* + Cl*, on the clean faces of conductors", "what_changes": "the face", "about": "These values are gathered from the members' own records, and the series may have further members that aren't given here. A pair of members is compared in the methods that have both. The methods disagree on it if two put it in opposite orders, each by more than any stated margin, and it's otherwise too close to tell if one is within that margin. Signs are counted likewise. A percentage is null where the mean size is within the margin. Agreement between methods doesn't show that they're right.", "quantities": [{"quantity": "the barrier, as the rise from the reactants to the highest of them, the top and the products, in eV", "methods_and_checks": ["Plane-wave PAW DFT. rev-vdW-DF2 made the structures and vibrations, from starts that learned potentials proposed, and r²SCAN+rVV10, optB88-vdW and RPBE are single points on those structures. optB88-vdW is close kin to rev-vdW-DF2, so their agreement shows little, and RPBE has no dispersion, so it binds large fragments too weakly. A star marks what is adsorbed. Each fragment is alone in its cell on a clean face, where a film that grows is crowded and rough. Energies are electronic, with no zero-point energy unless they say so. Against 15 barriers of small molecules on Ru, Rh, Ir and NiAl, derived from measurements (three are those of functionals that match molecular beams, one of them RPBE), the mean absolute error was 0.41 eV (46% of the mean size) in rev-vdW-DF2, 0.50 (55%) in r²SCAN+rVV10, 0.35 (39%) in optB88-vdW and 0.16 (18%) in RPBE. On average rev-vdW-DF2 put the 7 from the gas 0.56 eV (77%) too low, the 5 splittings on the surface 0.29 eV (31%) too low and the 3 recombinations 0.28 eV (22%) too high. In rev-vdW-DF2, 29 differences between them of over 0.2 eV (0.87 on average) were 58% off, and 86% had the right sign. So rev-vdW-DF2 missed our pass mark (0.2 eV and 25%, with differences under 50% off and 85% right in sign). RPBE met it. Trends between faces are barely tested. No measured case had a halogen, a precursor or a large ligand, or was on Mo or a silicide. In all 26 whole reactions that were checked against tabulated enthalpies (of metal halides, carbonyls and RuO₄), all four methods put the way from the gaseous precursor to the film too far uphill, by a mean 1.6 to 1.9 eV a molecule (47% to 57% of the mean size). Their spread doesn't show this error, and how it's shared among the steps is unknown."], "members": [{"member": "Ru(0001)", "note": "Further bonds part past its top.", "rev-vdW-DF2": 0.1, "r²SCAN+rVV10": 0.13, "optB88-vdW": 0.11, "RPBE": 0.1}, {"member": "W(110)", "note": "On the lowest proposed path DFT found no saddle, and its start relaxed straight to the products. ", "rev-vdW-DF2": 0.0, "r²SCAN+rVV10": 0.0, "optB88-vdW": 0.0, "RPBE": 0.0}], "agreement": {"margin": 0.05, "all methods but RPBE": {"on_each_member's_sign": {"agree": 1, "disagree": 0, "too_close_to_tell": 1}, "on_each_pair's_order": {"agree": 1, "disagree": 0}}, "all methods": {"on_each_member's_sign": {"agree": 1, "disagree": 0, "too_close_to_tell": 1}, "on_each_pair's_order": {"agree": 1, "disagree": 0}}, "r²SCAN+rVV10 against rev-vdW-DF2": {"on_each_member's_sign": {"agree": 1, "disagree": 0, "too_close_to_tell": 1}, "on_each_pair's_order": {"agree": 1, "disagree": 0}, "mean_difference": 0.015, "mean_absolute_difference_as_percent_of_the_mean_size": null, "mean_absolute_difference_in_changes_between_members_as_percent_of_their_mean_size": 30.0}, "optB88-vdW against rev-vdW-DF2": {"on_each_member's_sign": {"agree": 1, "disagree": 0, "too_close_to_tell": 1}, "on_each_pair's_order": {"agree": 1, "disagree": 0}, "mean_difference": 0.005, "mean_absolute_difference_as_percent_of_the_mean_size": null, "mean_absolute_difference_in_changes_between_members_as_percent_of_their_mean_size": 10.0}, "RPBE against rev-vdW-DF2": {"on_each_member's_sign": {"agree": 1, "disagree": 0, "too_close_to_tell": 1}, "on_each_pair's_order": {"agree": 1, "disagree": 0}, "mean_difference": 0.0, "mean_absolute_difference_as_percent_of_the_mean_size": null, "mean_absolute_difference_in_changes_between_members_as_percent_of_their_mean_size": 0.0}}}]}